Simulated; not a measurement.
{"material": "amorphous SiO₂/largely crystalline HfO₂ with an oxide layer of 50% Ra and 50% Th", "family": "dipole layers between amorphous silica and largely crystalline hafnia", "design": {"dopant": "Ra", "codopant": "Th", "share": 50}, "added_cations_1e14_per_cm2": {"Ra": 3.63, "Th": 3.63}, "method": "Learned potentials made this structure. NEP89 quenched the two films, and PET-MAD relaxed them, and then, with every mass set to 25 u, melted the middle of the stack at 5000 K, held it at 3200 K for 4.5 ps, cooled it to 1400 K in 9 ps and then to 100 K, and relaxed it. r²SCAN at 500 eV (PAW, Γ point, dipole correction) then relaxed it for up to 12 steps, towards 0.12 eV/Å. Atoms tagged 0 stayed where the potentials put them, and those tagged 2 moved as one body. The undoped stacks' and crystalline oxides' values were calculated beforehand in the DFT code, with the same PAW files. A threshold shift is the vacuum step of a blank, which is the same stack with a layer of HfO₂, less this stack's.", "check_against_measurements": "This method missed its check: for six elements, differences between mean shifts were 0.32 V off, where 0.25 was allowed and predicting no change gives 0.44. That supports a large change's direction, and not its size. The other quantities are unchecked. No measured shift was compared for Ra. No measured shift was compared for Th.", "limits": "There is no silicon channel, gate metal or fixed charge, and the layer was put at the interface by hand. The potentials have no explicit long-range electrostatics. PET-MAD's energies favour large dipoles more than r²SCAN's do, so it probably exaggerates differences between layers. The slab's free faces can set its gap. The melt's height is fixed by an assumed volume for each oxide, which the added thickness mostly repeats.", "note": "This is one small glass. Its step scatters from glass to glass by 0.6 to 1.2 V, depending on the layer, so only the mean of many is a prediction. A state's shares are as the DFT code divides it among the atoms, and another division would give other shares.", "zero_of_the_shifts": "The blank only adds HfO₂ to HfO₂, which should shift nothing, yet its vacuum step lies 0.26 ± 0.05 V from that of the stack with no layer, for an unknown cause. So the zero of these shifts is unsure by about that much, and those from the blank were mostly more negative than the measured ones.", "threshold_shift_of_all_cells_V": {"mean": -0.759, "standard_error": 0.076, "cells": 128, "mean_from_the_stack_with_no_layer": -0.494}, "r2SCAN": {"vacuum_step_hafnia_less_silica_eV": -0.285, "slab_gap_eV": 4.18, "highest_filled_state_shares": {"O": 0.96, "Si": 0.0, "Hf": 0.04, "Ra": 0.0, "Th": 0.0}, "lowest_empty_state_shares": {"O": 0.64, "Si": 0.16, "Hf": 0.05, "Ra": 0.06, "Th": 0.08}, "threshold_shift_V": -1.216, "largest_force_left_eV_per_angstrom": 0.099, "dopants": {"Ra": {"effective_coordination_number": 6.55, "oxygen_bond_angstrom": 2.843, "share_of_its_oxygens_on_Si": 0.37, "share_of_its_oxygens_on_Hf": 0.74}, "Th": {"effective_coordination_number": 5.57, "oxygen_bond_angstrom": 2.346, "share_of_its_oxygens_on_Si": 0.3, "share_of_its_oxygens_on_Hf": 0.75}}, "Si_O_Si_bridges": 43, "oxygens_on_one_Si": 10, "O_O_bonds": 0}, "structure_from_the_learned_potentials": {"cell_angstrom": [10.5, 10.5, 30.0], "elements": "O Si O O O O Si O O O Si O O O Si O O Si O Si O Si O O O Si O Si Si O Si Si O O O O Si O O O O O Si O O O O O Si Si Si Si O O O O O O O O Si O O Si Si Si O O Si O Si O O Hf O Hf Hf Hf Hf O Hf O Hf Hf O O Hf O Hf O Hf O Hf O O Hf O O O Hf O Hf O O O O O O O O O O Hf O O O O O O O O O O O Hf Hf Hf O Hf O O Hf O O O O Hf O Hf O Hf O O O O Ra Ra Th O O O Ra Ra O O Th O O O Th O O O Th", "tags": "01010000100110100100010101110100001000111101111011010101101111101001001111221122122112121211222211111221222112212122211112221221111212111222212111111111111111111111", "positions_angstrom": [[2.121, 7.28, 5.246], [6.659, 8.866, 9.947], [10.264, 1.556, 7.981], [4.325, 10.374, 21.034], [2.691, 8.242, 7.736], [8.355, 8.876, 6.801], [4.831, 10.38, 6.13], [0.05, 10.174, 6.02], [8.035, 2.191, 11.167], [6.27, 8.581, 8.369], [0.687, 0.964, 6.758], [3.46, 9.825, 12.346], [1.436, 2.722, 9.976], [10.127, 7.461, 5.617], [1.489, 8.473, 14.979], [0.096, 8.623, 8.033], [5.405, 4.219, 6.396], [4.682, 5.198, 10.037], [1.073, 3.748, 7.586], [0.381, 2.865, 8.74], [3.674, 9.359, 5.552], [8.952, 3.5, 10.951], [3.021, 3.514, 5.723], [7.431, 7.552, 10.573], [0.8, 4.905, 5.262], [6.14, 1.775, 14.088], [7.291, 2.535, 14.904], [4.303, 2.724, 11.862], [0.868, 6.426, 5.83], [4.733, 3.714, 10.67], [1.425, 3.586, 6.011], [3.498, 0.993, 8.353], [4.831, 1.484, 5.656], [4.603, 10.494, 7.722], [7.495, 10.183, 10.484], [6.742, 6.724, 6.639], [9.913, 8.779, 6.571], [4.023, 2.496, 7.955], [3.162, 0.344, 9.79], [1.188, 5.111, 11.392], [8.861, 10.398, 15.136], [8.114, 4.908, 11.246], [6.857, 8.356, 6.883], [3.165, 5.646, 9.882], [2.829, 6.955, 12.174], [9.585, 3.586, 9.462], [5.506, 6.048, 11.141], [1.055, 6.288, 7.449], [2.124, 6.353, 10.896], [7.103, 6.236, 11.515], [1.317, 7.613, 8.339], [9.594, 9.782, 13.794], [0.813, 2.128, 5.608], [8.863, 8.329, 13.734], [2.126, 0.716, 7.5], [0.697, 9.516, 13.991], [2.67, 2.994, 12.207], [6.137, 9.443, 5.887], [9.27, 0.16, 12.445], [1.31, 7.368, 9.938], [4.111, 10.386, 11.022], [10.264, 3.245, 11.979], [5.067, 2.836, 13.303], [5.452, 5.758, 7.01], [7.879, 0.666, 11.754], [3.242, 7.932, 6.218], [4.287, 6.706, 6.403], [5.193, 9.143, 10.691], [4.372, 2.923, 6.412], [5.309, 5.519, 8.616], [1.304, 3.495, 11.406], [7.015, 6.505, 13.074], [4.88, 5.112, 21.048], [6.397, 5.107, 17.219], [2.599, 3.412, 22.733], [4.349, 4.826, 23.218], [9.612, 8.836, 20.686], [9.567, 5.672, 20.497], [4.349, 10.073, 23.232], [6.103, 5.938, 22.938], [5.92, 6.936, 20.798], [9.598, 3.408, 22.737], [0.849, 4.823, 23.218], [2.242, 8.388, 20.441], [0.469, 7.309, 20.76], [2.599, 0.686, 22.936], [6.175, 0.045, 20.34], [4.348, 8.699, 24.704], [7.901, 7.81, 18.306], [7.845, 3.45, 24.691], [9.843, 3.729, 17.426], [6.389, 6.059, 19.024], [9.6, 2.157, 24.32], [2.598, 8.66, 22.748], [4.345, 3.454, 24.689], [0.85, 10.071, 23.232], [8.262, 4.439, 16.5], [8.094, 10.147, 21.128], [6.432, 3.362, 18.326], [0.449, 7.067, 17.302], [4.611, 4.902, 16.585], [7.851, 4.824, 23.222], [0.848, 6.258, 24.749], [0.768, 9.932, 21.125], [4.35, 1.015, 24.749], [6.096, 3.413, 22.734], [6.096, 8.661, 22.749], [0.814, 5.056, 17.13], [7.252, 1.898, 20.506], [0.85, 1.014, 24.75], [0.852, 3.452, 24.689], [6.758, 0.741, 12.946], [2.599, 7.405, 24.328], [4.344, 2.682, 20.2], [7.854, 6.257, 24.752], [9.599, 0.68, 22.941], [6.101, 0.686, 22.938], [3.073, 8.37, 14.727], [8.175, 7.341, 20.586], [2.466, 9.813, 19.052], [1.96, 7.272, 18.639], [9.6, 5.936, 22.934], [9.597, 8.657, 22.747], [4.349, 6.259, 24.748], [6.145, 3.581, 20.357], [7.848, 10.071, 23.234], [6.099, 2.162, 24.319], [9.121, 1.662, 18.198], [3.318, 1.145, 19.464], [7.785, 4.761, 21.135], [9.558, 3.882, 19.405], [2.6, 2.162, 24.318], [2.82, 1.509, 17.568], [2.598, 5.938, 22.933], [4.046, 7.523, 20.516], [1.296, 9.035, 16.53], [7.676, 8.652, 15.41], [7.849, 1.012, 24.754], [9.601, 7.404, 24.328], [0.849, 8.699, 24.704], [6.101, 7.407, 24.33], [0.681, 4.678, 21.16], [7.844, 8.698, 24.705], [7.27, 9.644, 17.177], [9.609, 9.125, 18.703], [9.28, 5.588, 14.139], [4.293, 8.623, 17.214], [9.632, 2.044, 20.621], [6.762, 7.079, 16.689], [9.433, 6.337, 18.569], [5.348, 0.646, 18.612], [3.001, 3.209, 15.564], [2.696, 4.794, 19.548], [5.326, 1.087, 15.321], [4.812, 1.318, 11.29], [4.568, 8.008, 13.084], [9.139, 7.698, 16.495], [6.327, 8.674, 19.536], [1.177, 1.717, 19.651], [7.031, 1.416, 16.99], [0.897, 6.97, 15.196], [0.416, 2.385, 16.398], [5.838, 8.72, 14.657], [0.645, 0.502, 17.625]]}, "structure_after_r2SCAN": {"cell_angstrom": [10.5, 10.5, 30.0], "elements": "O Si O O O O Si O O O Si O O O Si O O Si O Si O Si O O O Si O Si Si O Si Si O O O O Si O O O O O Si O O O O O Si Si Si Si O O O O O O O O Si O O Si Si Si O O Si O Si O O Hf O Hf Hf Hf Hf O Hf O Hf Hf O O Hf O Hf O Hf O Hf O O Hf O O O Hf O Hf O O O O O O O O O O Hf O O O O O O O O O O O Hf Hf Hf O Hf O O Hf O O O O Hf O Hf O Hf O O O O Ra Ra Th O O O Ra Ra O O Th O O O Th O O O Th", "tags": "01010000100110100100010101110100001000111101111011010101101111101001001111221122122112121211222211111221222112212122211112221221111212111222212111111111111111111111", "positions_angstrom": [[2.121, 7.28, 5.246], [6.644, 8.917, 9.94], [10.264, 1.556, 7.981], [4.369, 10.641, 20.893], [2.691, 8.242, 7.736], [8.355, 8.876, 6.801], [4.831, 10.38, 6.13], [0.05, 10.174, 6.02], [7.968, 2.297, 11.027], [6.27, 8.581, 8.369], [0.687, 0.964, 6.758], [3.427, 9.793, 12.307], [1.428, 2.707, 9.968], [10.127, 7.461, 5.617], [1.552, 8.684, 14.788], [0.096, 8.623, 8.033], [5.405, 4.219, 6.396], [4.656, 5.218, 10.028], [1.073, 3.748, 7.586], [0.381, 2.865, 8.74], [3.674, 9.359, 5.552], [8.937, 3.575, 10.894], [3.021, 3.514, 5.723], [7.401, 7.597, 10.543], [0.8, 4.905, 5.262], [6.152, 1.876, 14.01], [7.303, 2.661, 14.8], [4.252, 2.748, 11.833], [0.868, 6.426, 5.83], [4.634, 3.722, 10.611], [1.425, 3.586, 6.011], [3.498, 0.993, 8.353], [4.831, 1.484, 5.656], [4.603, 10.494, 7.722], [7.46, 10.257, 10.413], [6.742, 6.724, 6.639], [9.913, 8.779, 6.571], [4.023, 2.496, 7.955], [3.137, 0.339, 9.77], [1.185, 5.112, 11.334], [9.036, 10.591, 14.931], [8.133, 4.992, 11.194], [6.857, 8.356, 6.883], [3.168, 5.74, 9.845], [2.804, 6.942, 12.191], [9.603, 3.649, 9.413], [5.506, 6.032, 11.129], [1.055, 6.288, 7.449], [2.117, 6.377, 10.896], [7.092, 6.284, 11.494], [1.317, 7.613, 8.339], [9.692, 9.953, 13.578], [0.813, 2.128, 5.608], [8.897, 8.534, 13.51], [2.126, 0.716, 7.5], [0.8, 9.673, 13.714], [2.625, 3.006, 12.209], [6.137, 9.443, 5.887], [9.322, 0.335, 12.239], [1.287, 7.39, 9.937], [4.073, 10.388, 11.016], [10.222, 3.283, 11.935], [5.071, 2.926, 13.222], [5.452, 5.758, 7.01], [7.875, 0.78, 11.649], [3.242, 7.932, 6.218], [4.287, 6.706, 6.403], [5.179, 9.179, 10.653], [4.372, 2.923, 6.412], [5.309, 5.519, 8.616], [1.273, 3.496, 11.389], [7.011, 6.595, 13.038], [4.954, 5.353, 20.879], [6.502, 5.422, 17.003], [2.652, 3.63, 22.574], [4.402, 5.044, 23.06], [9.657, 9.106, 20.537], [9.602, 5.965, 20.278], [4.402, 10.292, 23.073], [6.156, 6.156, 22.78], [5.948, 7.202, 20.607], [9.65, 3.626, 22.578], [0.902, 5.042, 23.06], [2.269, 8.601, 20.229], [0.503, 7.518, 20.612], [2.651, 0.904, 22.777], [6.22, 0.308, 20.21], [4.4, 8.918, 24.545], [7.937, 8.132, 18.14], [7.898, 3.669, 24.533], [9.895, 3.913, 17.104], [6.488, 6.315, 18.87], [9.652, 2.376, 24.162], [2.651, 8.878, 22.59], [4.398, 3.672, 24.531], [0.903, 10.29, 23.073], [8.329, 4.725, 16.233], [8.106, 10.35, 20.994], [6.49, 3.676, 18.136], [0.501, 7.283, 17.08], [4.779, 5.155, 16.277], [7.904, 5.042, 23.063], [0.901, 6.476, 24.591], [0.841, 10.134, 20.971], [4.402, 1.233, 24.59], [6.149, 3.632, 22.576], [6.149, 8.88, 22.59], [0.823, 5.283, 16.877], [7.311, 2.146, 20.271], [0.902, 1.232, 24.592], [0.904, 3.671, 24.531], [6.788, 0.852, 12.864], [2.652, 7.623, 24.169], [4.397, 2.932, 19.994], [7.907, 6.476, 24.594], [9.652, 0.899, 22.782], [6.154, 0.904, 22.78], [3.146, 8.53, 14.648], [8.212, 7.585, 20.46], [2.496, 10.051, 18.9], [1.954, 7.509, 18.449], [9.653, 6.154, 22.776], [9.65, 8.876, 22.589], [4.402, 6.477, 24.589], [6.183, 3.839, 20.158], [7.9, 10.29, 23.075], [6.152, 2.38, 24.161], [9.197, 1.971, 17.976], [3.303, 1.39, 19.356], [7.925, 4.881, 20.958], [9.637, 4.255, 19.05], [2.653, 2.381, 24.159], [2.864, 1.654, 17.433], [2.65, 6.156, 22.775], [4.075, 7.76, 20.339], [1.312, 9.289, 16.308], [7.77, 8.91, 15.232], [7.902, 1.231, 24.595], [9.653, 7.622, 24.169], [0.902, 8.918, 24.545], [6.154, 7.625, 24.171], [0.609, 4.784, 20.983], [7.897, 8.916, 24.547], [7.349, 9.941, 16.98], [9.626, 9.482, 18.57], [9.44, 5.82, 13.926], [4.416, 9.168, 16.99], [9.706, 2.552, 20.44], [6.806, 7.404, 16.552], [9.491, 6.724, 18.403], [5.414, 0.908, 18.47], [3.083, 3.361, 15.444], [2.713, 5.06, 19.424], [5.325, 1.215, 15.245], [4.75, 1.33, 11.282], [4.617, 8.007, 13.076], [9.196, 7.977, 16.315], [6.368, 8.954, 19.368], [1.234, 2.017, 19.509], [7.037, 1.701, 16.932], [0.924, 7.204, 14.966], [0.518, 2.555, 16.141], [5.918, 8.937, 14.468], [0.68, 0.717, 17.447]]}, "run_times": ["melt and quench of 2 cells with the learned potential PET-MAD, 64 runs (164 atoms): 2,146 to 8,077 s each on 4 vCPUs (AMD EPYC, Intel Xeon).", "r²SCAN relaxation, 128 runs (164 atoms): 296 to 2,464 s each on 16 vCPUs (AMD EPYC, Intel Xeon).", "HSE06 single point, 4 runs (164 atoms): 992 to 1,272 s each on 16 vCPUs (Intel Xeon)."]}